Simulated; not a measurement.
{"formula": "Ba2RhAuAs2", "space_group": "P-6m2", "property": "a calculation that gave no result", "of": {"calculation": "magnetocrystalline anisotropy", "settings": {"functional": "r2SCAN", "self-consistent": false}}, "method": {"name": "magnetocrystalline anisotropy, for the crystal as relaxed in r²SCAN+rVV10", "program": "dft"}, "notes": ["The remaining notes are on the crystal's structure and ground state.", "The magnetic orders were compared without spin–orbit coupling, which is strong on Rh, and can change which is lowest."], "caution": "The crystal's structure or ground state is in some doubt; see the notes after the results.", "structure": {"cell": {"a": 4.367, "c": 9.465}, "sites": [["Ba", "2g", 0, 0, 0.2419], ["Rh", "1c", "1/3", "2/3", 0], ["Au", "1f", "2/3", "1/3", 0.5], ["As", "1d", "1/3", "2/3", 0.5], ["As", "1e", "2/3", "1/3", 0]], "relaxed_in": "r²SCAN+rVV10", "starting_structure": "a calculated one from the Open Quantum Materials Database"}, "ground_state": {"method": "r²SCAN+rVV10", "program": "dft", "energy_above_hull_meV_per_atom": 93, "magnetic_order": "antiferromagnetic", "kind_of_order_is_decided_in_this_method": false}, "notes_on_the_results": {"notes": ["The anisotropy is not settled, since the spins' response to spin–orbit coupling could not be solved.", "The remaining notes are on the crystal's structure and ground state.", "The magnetic order is undecided, since the lowest states are too close to rank with confidence. DFT often gives a metal weak moments that the real one lacks, so this one's may not be real."]}, "run_times": {"this_calculation": ["r²SCAN single point with force-theorem magnetic anisotropy, stopped by an error (12 atoms, 162 k-points, spin-polarised): 1.8 min on 16 vCPUs (Intel Xeon)."]}}